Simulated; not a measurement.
{"material": "amorphous Hf₄₆La₃₉Ta₁₅ oxide", "nominal_atomic_percent": {"Hf": 15.97, "La": 13.54, "O": 65.28, "Ta": 5.21}, "how_its_cells_were_made": "The learned potential PET-MAD-S 1.6 cooled 6 melts of about 99 atoms (starting temperature 4000 to 4500 K) at 88 to 99 K/ps, with its pressure corrected to DFT's, to 45% of their starting temperature, and then to 300 K in a few ps. VASP, in r²SCAN+rVV10 without spin, then relaxed each glass's atoms and volume at 0 K. Springs kept the hot anions from pairing. So fast a quench leaves more disorder than a real glass has, and the composition may really crystallise or unmix.", "cell": "Number 1 of 6. One cell's values scatter about the glass's.", "atoms_in_the_cell": {"Hf": 16, "La": 13, "O": 64, "Ta": 5}, "structure": {"method": "A learned potential's quench, last relaxed in r²SCAN+rVV10 by our DFT code.", "cubic_cell_side_angstrom": 11.068, "positions_angstrom": {"Hf": [[5.14, 9.32, 4.42], [0.24, 9.28, 6.24], [2.85, 0.53, 4.59], [10.27, 5.3, 10.05], [0.16, 2.63, 5.54], [3.85, 3.94, 1.31], [4.37, 3.29, 6.57], [1.93, 8.22, 3.86], [7.27, 0.33, 2.04], [10.51, 1.08, 2.75], [7.75, 10.56, 10.05], [1.79, 3.5, 9.06], [8.55, 9.95, 5.03], [6.12, 0.25, 7.0], [10.01, 2.35, 10.99], [7.79, 2.66, 4.77]], "La": [[7.65, 3.94, 8.15], [10.25, 6.07, 6.28], [7.62, 3.99, 1.53], [9.55, 0.96, 7.71], [2.21, 0.22, 0.79], [4.98, 1.9, 10.01], [2.22, 6.91, 0.2], [2.39, 0.15, 8.12], [7.47, 7.95, 7.83], [2.72, 6.66, 7.28], [0.41, 4.82, 2.82], [6.27, 8.01, 1.16], [10.08, 8.69, 2.01]], "O": [[2.08, 4.81, 1.37], [0.13, 10.23, 8.13], [9.32, 3.07, 6.44], [0.63, 4.46, 5.24], [3.43, 4.06, 10.24], [9.47, 0.64, 10.04], [10.85, 3.35, 9.41], [0.29, 10.57, 1.92], [9.83, 6.26, 3.87], [7.62, 4.53, 3.91], [6.68, 9.33, 5.71], [7.75, 6.35, 1.92], [7.79, 10.27, 7.92], [2.13, 1.69, 9.86], [10.21, 11.0, 5.74], [9.79, 2.65, 3.95], [5.35, 4.07, 8.48], [6.97, 1.39, 8.58], [6.34, 8.92, 9.96], [0.89, 2.03, 7.31], [1.05, 1.45, 4.05], [3.99, 8.57, 0.28], [8.28, 8.4, 3.68], [4.42, 1.5, 7.62], [8.09, 9.75, 0.87], [6.89, 5.99, 9.8], [9.08, 8.91, 9.56], [3.71, 1.98, 1.32], [0.43, 2.07, 1.27], [6.36, 3.05, 6.13], [8.91, 10.88, 3.24], [4.78, 4.55, 3.04], [3.1, 9.94, 3.36], [7.68, 0.72, 5.65], [2.74, 8.73, 8.55], [0.15, 9.13, 4.15], [3.81, 7.91, 5.05], [6.57, 0.66, 0.19], [5.11, 9.79, 7.84], [4.74, 0.01, 5.28], [7.82, 6.38, 5.86], [10.73, 7.17, 10.74], [2.62, 6.17, 3.69], [3.89, 10.8, 10.02], [4.51, 5.33, 5.89], [1.18, 5.46, 9.46], [3.33, 2.39, 5.17], [5.98, 9.96, 2.72], [4.4, 6.88, 9.06], [1.11, 7.51, 2.17], [0.33, 7.63, 7.94], [5.72, 3.8, 0.23], [6.87, 1.99, 3.13], [8.48, 3.56, 10.28], [1.98, 10.44, 5.91], [2.75, 4.2, 7.48], [4.54, 6.02, 0.63], [9.23, 5.78, 8.4], [9.41, 8.52, 6.3], [1.07, 9.42, 10.63], [10.09, 4.49, 0.89], [5.84, 7.21, 3.65], [1.21, 7.49, 5.66], [8.88, 1.71, 1.47]], "Ta": [[7.94, 6.48, 3.92], [4.37, 9.04, 9.52], [4.4, 5.99, 4.17], [5.17, 5.35, 9.97], [10.93, 8.71, 9.42]]}}, "density": {"method": "The volume that VASP's r²SCAN+rVV10 gave after the learned potential's quench.", "known_error": "It was 4% from the measured density (root mean square) in 45 oxide glasses and dense films.", "g_per_cm3": 8.07}, "thermal_conductivity": {"method": "Calculated by the harmonic theory of Allen and Feldman, in r²SCAN+rVV10 without spin, by our plane-wave PAW DFT code. That relaxed the cell's atoms again at its volume, to 0.003 eV/Å, and found its force constants by perturbation theory, at 500 eV and Γ. They were interpolated to 4×4×4 wavevectors, with the long-ranged forces of the Born charges. A mode's diffusivity sums its couplings to the others by the heat flux, and we gave that sum's delta function a Gaussian's standard deviation of 1 meV, which is four spacings of the lower half of the modes. The modes have Bose–Einstein statistics, and the structure is frozen at every temperature. Anharmonicity, the long free paths of sound waves, any electrons' heat and a film's interfaces are left out.", "known_error": "It usually reads low, and it failed its check on films. For about 55 bulk oxide glasses at room temperature, it gave a median 0.8 of the measured value, and 0.65 to 1.1 for eight in ten. About a quarter of those were measured as diffusivities, which we multiplied by our own heat capacities. For 19 oxide and nitride films the median was 0.8 too, but that range was 0.5 to 1.6, and it predicted the changes between one laboratory's films no better than assuming none. In–Zn and In–Ga–Zn oxides read 0.45 to 0.75, and no oxide of Hf or Zr could be checked. Other temperatures are nearly unchecked, and the cold values can be much lower still, as Si₃N₄'s was at 100 K.", "at_300_k_w_per_m_k": 0.735, "along_x_y_and_z_at_300_k_w_per_m_k": [0.746, 0.716, 0.743], "by_temperature_w_per_m_k": {"100 K": 0.396, "150 K": 0.527, "200 K": 0.622, "250 K": 0.688, "300 K": 0.735, "400 K": 0.792, "500 K": 0.823, "600 K": 0.842}}, "dielectric_response": {"method": "Perturbation theory in r²SCAN+rVV10 by our DFT code, on a shifted 2×2×2 mesh, with the ions' part from the harmonic modes at Γ. One soft mode can dominate that part in a cell.", "known_error": "These weren't themselves checked against measurements. In 356 oxide cells both constants were a median 2% above those of a method in VASP, whose static constant erred by about 25% against measured oxides. That one was 1.6 to 1.8 times too high for five of nine films with much La or Zr, and only 0.4 to 0.6 of the four highest measured constants, those of Nb₂O₅, SrTa₂O₆, LaLuO₃ and a bismuth borate.", "electronic_dielectric_constant": 4.32, "static_dielectric_constant": 23.3, "mean_born_charges_e": {"Hf": 4.88, "La": 4.27, "O": -2.53, "Ta": 5.64}}, "run_times": ["r²SCAN+rVV10 relaxation, perturbation theory with a field and Allen–Feldman sums in our DFT code (98 atoms): 790 s on 16 vCPUs (AMD EPYC)."]}